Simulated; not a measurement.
{"formula": "LaY2Se3", "space_group": "P-3m1", "property": "optical response and colour of a metal", "method": {"name": "r²SCAN+rVV10", "program": "dft", "known_error": "In our tests on 21 metals, its reflectance near 633 nm missed the measured one by 4 percentage points in the median, but by 19 to 28 in copper, TiN and AuAl₂, and in an earlier test by 38 in VN."}, "notes": ["The spectrum is that of independent particles, without local fields or spin–orbit coupling. The free electrons' damping isn't calculated, but taken as 0.1 eV. The transitions between bands are smeared by 0.1 eV, and their lifetimes, which would smooth peaks and dips, are left out.", "A reflectance is a flat surface's at normal incidence, and the colour is that of its mirror reflection in daylight. They and ε are means over polarisations. The film is free-standing and has that mean ε, and the sunlight is AM1.5G. The sphere is far smaller than the wavelength, and a value for a range is a mean over photon energy. The dip is the lowest clear local minimum from 390 to 750 nm, and its place is only rough.", "r²SCAN+rVV10 misplaces the f levels of La, so the transitions from or to them are unreliable.", "The lowest plasmon is taken as the first energy at which ε₁ rises through zero with an ε₂ under 2, or under 5 if that zero is sharp. The strongest peak of energy loss can lie far higher."], "values": {"unscreened_plasma_energy_of_free_electrons_eV": 5.53, "least_unscreened_plasma_energy_over_polarisations_eV": 5.43, "polarisation_of_plasmon_and_onset": "none, as they are those of the mean ε", "lowest_plasmon_eV": 2.66, "interband_onset_eV": null, "width_of_clear_window_above_plasmon_eV": 0.0, "reflectance_percent": {"450 nm": 16, "550 nm": 47, "633 nm": 62, "650 nm": 65}, "permittivity_at_633_nm": {"ε1": -4.0, "ε2": 2.9}, "dip_in_reflectance": {"wavelength_nm": 390, "reflectance_percent": 7}, "interband_ε2": {"0.5 eV": 18, "0.75 eV": 5.4, "1 eV": 2.9, "1.25 eV": 2.3, "1.5 eV": 1.9, "2 eV": 2.5, "3 eV": 1.4, "5 eV": 6.4}, "plasmonic_quality_−ε1/ε2_at_633_nm": 1.4, "colour_CIELAB": {"L*": 74, "a*": 3, "b*": 43, "C*": 43}, "sunlight_absorbed_by_an_opaque_piece_percent": 34, "daylight_through_a_10_nm_film_percent": 74, "width_of_hyperbolic_range_eV": 0.0, "absorption_of_a_small_sphere_in_water_um2_per_um3": {"400 to 700 nm": 48, "700 to 1350 nm": 7.7}, "mean_interband_ε2_from_800_to_2500_nm": 4.5}, "structure": {"cell": {"a": 4.113, "c": 10.257}, "sites": [["La", "1a", 0, 0, 0], ["Y", "2d", "1/3", "2/3", 0.3375], ["Se", "1b", 0, 0, 0.5], ["Se", "2d", "1/3", "2/3", 0.8161]], "relaxed_in": "r²SCAN+rVV10", "starting_structure": "a calculated one from the Open Quantum Materials Database"}, "ground_state": {"method": "r²SCAN+rVV10", "program": "dft", "energy_above_hull_meV_per_atom": 0, "magnetic_order": "none"}, "notes_on_the_results": {"notes": ["The free electrons' plasma energy is 5.53 eV (5.4 across c and 5.7 along c). With the transitions between bands, the lowest plasmon lies at 2.66 eV, where the mean ε₁ rises through zero and ε₂, with the free electrons' part, is 2.0. By axis, the lowest plasmons are: 2.70 eV across c and 2.57 eV along c.", "Up to 8 eV, the mean ε₂ of the transitions between bands has local peaks of 2.5 at 2.0 eV and 8.3 at 6.4 eV. It is already over 1 at 0.3 eV, the lowest energy that is looked at, so no onset is given. It is over 1 at the plasmon, so no clear window, in which it would stay under 1, opens there.", "Between 0.5 and 5 eV, a small sphere of it in water absorbs with its most prominent peak at 2.11 eV, where its cross-section for each volume is 79 μm² per μm³ and ε is −3.0 + 2.3i. The sphere's plasmon needs ε₁ near −3.5 and a small ε₂.", "From 6.89 eV to 7.11 eV, ε₁ is negative for one polarisation and positive for another, and that is the widest of several such stretches. But to count as hyperbolic it has to be larger in size than ε₂ in both, and no such range is 0.05 eV wide. Within that stretch it comes nearest at 7.00 eV, where ε is −0.21 + 6.9i across c and 1.4 + 6.9i along c."]}, "run_times": {"this_property": ["r²SCAN+rVV10 single point with independent-particle optics (6 atoms, 540 k-points, 107 bands, k·p interpolation between the k-points): 69 s on 4 vCPUs (AMD EPYC)."]}}